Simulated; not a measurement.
{"formula": "CaAg2CrF8", "space_group": "P2/m", "property": "relaxed structure and formation energy", "method": {"name": "r²SCAN+U (U = 1 eV on Cr)", "program": "dft", "known_error": "On oxides and halides with a U in our tests, it missed measured formation enthalpies by 0.03 eV per atom and volumes by 1% on average. Its competing phases and elements may have used any of our builds. Put on one zero, their energies agreed within 0.13 meV per atom in nine of ten, but about one magnetic run in fifty ended in another state."}, "notes": ["The hull is built from a list of measured and predicted phases of these elements, in the same method. Most of those were relaxed by a learned potential and then loosely by DFT, which in a few left the potential's cell as it was.", "The energies of the metals with a U, and of O₂, F₂ and Cl₂, each have a shift that is fitted to measured formation enthalpies.", "In our tests on fluorides of Cr and Co, the method favoured the metal's higher valence by about 0.2 eV per metal atom, which bears on the energy above the hull.", "A label such as F1 counts that element's sites, in the structure's order.", "The formation energy is relative to fcc Ag, fcc Ca, Cr's fitted energy and F₂'s fitted energy.", "Our list of phases has no other structure of this formula, so none was compared.", "r²SCAN+U can choose the wrong magnetic order, or give one to a crystal that really has none."], "caution": "Some of these results are doubtful; see the notes after them.", "values": {"formation_energy_eV_per_atom": -2.58, "energy_above_hull_meV_per_atom": 48, "band_gap_eV": 0.09, "gap_is_direct": false, "least_direct_gap_eV": 0.24, "density_g_per_cm3": 4.48, "volume_Å3_per_atom": 14.22, "magnetic_order": "ferrimagnetic", "kind_of_order_is_decided_in_this_method": false, "net_moment_μB_per_formula_unit": 2.0, "dimensions_of_bonding": 3, "is_polar": false, "nearest_neighbours_Å": {"Cr–F": 1.91, "Ag–F": 2.22, "Ca–F": 2.22}, "neighbours": {"Ag": "6 F (2 at 2.22, 2 at 2.28 and 2 at 2.49 Å) [AgF₆ octahedron, uneven bonds, angles 73 to 105°]", "Ca": "6 F (2 at 2.22 and 4 at 2.32 Å) [CaF₆ octahedron, angles 66 to 114°]", "Cr": "6 F (2 at 1.91 and 4 at 1.92 Å) [CrF₆ octahedron, angles 83 to 97°]", "F1": "2 Ag at 2.22 Å and 1 Ca at 2.22 Å", "F2": "1 Cr at 1.91 Å and 2 Ag at 2.28 Å", "F3": "1 Cr at 1.92 Å, 1 Ca at 2.32 Å and 1 Ag at 2.49 Å"}, "shortest_distances_of_other_pairs_Å": {"Ag–Ag": 3.2, "Ca–Cr": 3.38, "Ag–Cr": 3.77, "Ag–Ca": 3.85}, "lowest_mixture_of_other_formulas": [{"formula": "CaAgF4", "space_group": "I4/mcm", "share_of_atoms": 0.5, "formation_energy_eV_per_atom": -2.812, "structure_is_by_analogy": true}, {"formula": "Ag2CrF5", "space_group": "C2/c", "share_of_atoms": 0.333, "formation_energy_eV_per_atom": -2.145, "structure_is_from": "Alexandria"}, {"formula": "CrF3", "space_group": "R-3c", "share_of_atoms": 0.167, "formation_energy_eV_per_atom": -3.044, "structure_is_from": "the Materials Project"}], "energy_above_that_mixture_meV_per_atom": 48}, "structure": {"cell": {"a": 4.779, "b": 6.753, "c": 5.305, "beta": 94.91}, "sites": [["Ag", "2i", 0, 0.2631, 0], ["Ca", "1g", 0.5, 0, 0.5], ["Cr", "1h", 0.5, 0.5, 0.5], ["F", "2m", 0.1119, 0, 0.237], ["F", "2n", 0.1605, 0.5, 0.2813], ["F", "4o", 0.3743, 0.2868, 0.7013]], "relaxed_in": "r²SCAN+U (U = 1 eV on Cr)", "before_relaxation": {"source": "a calculated one from the Alexandria database", "space_group": "P2/m", "cell": {"a": 4.996, "b": 6.845, "c": 5.446, "beta": 93.94}, "sites": [["Ag", "2i", 0, 0.2613, 0], ["Ca", "1g", 0.5, 0, 0.5], ["Cr", "1h", 0.5, 0.5, 0.5], ["F", "2m", 0.1622, 0, 0.2063], ["F", "2n", 0.2038, 0.5, 0.2413], ["F", "4o", 0.3375, 0.2841, 0.6732]]}}, "notes_on_the_results": {"notes": ["DFT reaches this structure both by itself and after a learned potential has taken the relaxation's first steps. No distortion of lower symmetry was looked for, except any that an order of spins or orbitals brings, so the crystal may be unstable against one.", "Through its 6 F, Ag shares edges with 2 Ag, and corners with 4 Ca and 4 Cr. Through its 6 F, Ca shares edges with 2 Cr, and corners with 8 Ag. Through its 6 F, Cr shares edges with 2 Ca, and corners with 8 Ag.", "The magnetic order is undecided, since the lowest states are too close to rank with confidence.", "The gap depends on the order: in r²SCAN+U and on the same k-points, another state, with opposed spins and no net moment, has a gap that is 0.10 eV wider.", "Occupations of the d shells' natural orbitals, out of 1 for each spin, with U = 1 eV on Cr: Cr, majority 0.98, 0.96, 0.94, 0.25 × 2 and minority 0.20 × 2, 0.09 × 2, 0.08.", "The electrons with a U may settle in several states, and this is the lowest that a search found in this cell.", "The band gap is indirect, from the zone-boundary point k = (0, 0.5, 0) to the zone-boundary point k = (0, 0.5, 0.5). Both edges of the gap belong to the majority spin. The least direct gap within one spin lies at the zone-boundary point k = (0, 0.5, 0). Here k is in the reciprocal axes of the conventional cell.", "The crystal has moments on Ag, which has no U, and in our tests on such compounds so narrow a gap in r²SCAN+U was typically a seventh of HSE06's."]}, "run_times": {"relaxation_and_ground_state": ["The learned potential PET-OMat, first guess at the structure, which DFT may not use (12 atoms): 8 s on 4 vCPUs (Intel Xeon).", "r²SCAN+U single point, 13 runs (12 atoms): from 8 s (36 k-points, spin-polarised, light settings) to 24 s (120 k-points, spin-polarised, light settings) on 4 vCPUs (AMD EPYC), summing to 3.7 min.", "r²SCAN+U single point, 10 runs (spin-polarised): from 12 s to 21 s (both of those: 24 atoms, 54 k-points, light settings) on 16 vCPUs (AMD EPYC), summing to 2.7 min.", "r²SCAN+U search for the lowest filling of the orbitals, 3 runs (12 atoms, spin-polarised, light settings): from 11 s (20 k-points) to 20 s (16 k-points) on 4 vCPUs (AMD EPYC), summing to 49 s.", "r²SCAN+U relaxation, 8 runs (spin-polarised): from 13 s (12 atoms, 60 k-points, 5 steps) to 41 s (24 atoms, 120 k-points, 2 steps) on 16 vCPUs, summing to 3.6 min.", "r²SCAN+U single point with band energies, 2 runs (12 atoms, 240 k-points, spin-polarised): 14 s (bands at 20 k-points) and 19 s (bands at 233 k-points) on 16 vCPUs (AMD EPYC).", "Together these used 2.1 vCPU-hours."]}}